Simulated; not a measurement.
{"material": "Cd₀.₁₈₇₅Mg₀.₈₁₂₅S₀.₅Te₀.₅/GaP₀.₁₂₅Sb₀.₈₇₅ on GaP₀.₁₂₅Sb₀.₈₇₅(110)", "family": "junctions between semiconductors of different families", "design": {"substrate": "GaP0.125Sb0.875", "face": "110", "first": "Cd0.1875Mg0.8125S0.5Te0.5", "second": "GaP0.125Sb0.875"}, "junction": "Cd₀.₁₈₇₅Mg₀.₈₁₂₅S₀.₅Te₀.₅/GaP₀.₁₂₅Sb₀.₈₇₅ on GaP₀.₁₂₅Sb₀.₈₇₅(110)", "substrate": "GaP0.125Sb0.875", "face": "110", "method": "VASP. Each layer is strained to the substrate's lattice and relaxed in r²SCAN+rVV10. Its band edges are HSE06's, plus the shift that spin–orbit coupling gives the valence edge in r²SCAN. A superlattice of the two, relaxed in r²SCAN, lines them up. An alloy's conduction edge is the centre of its lowest unfolded valley. Its valence edge comes from the centre of its cell's three top levels, split again by the standard three-band formula, with its parents' calculated splitting under this strain and the cell's own strength of spin–orbit coupling.", "check_against_measurements": {"summary": "Against 14 measured junctions between families, the barrier for holes missed by 0.38 eV on average and by up to 0.75. Ten have germanium or its tin alloy as one side, six of them from one laboratory, and all ten steps came out too large in size. Only two join a III–V to a II–VI, and both came out about 0.2 eV too small. The other two, with silicon and copper chloride, came out 0.6 eV too small, and silicon-rich layers were left out of these rules after that was seen. Ten were measured on (001), where the offset depends on the interface's make-up, and all were calculated on (110). Barriers for electrons missed by 0.34 on average, their changes were no better than predicting none, and the gaps weren't scored.", "properties": {"barrier for holes": {"bar": "missed, with values 0.38 eV off on average against a bar of 0.34, though its error in a change is 0.17 where predicting no change has 0.49", "least_change_taken_as_resolved": "0.65 eV"}}, "failed": {"barrier for electrons": "an error in a change of 0.34 eV, against a bar of 0.17 and 0.33 for predicting no change"}}, "limits": "The atoms are at rest and the interfaces abrupt. Each layer is taken as coherent and uniform, whether or not it could be grown so. This method's gaps are mostly too small, by up to about 0.3 eV in cubic III–V compounds, 0.5 in cubic II–VI ones and 0.9 in ZnO, so it can close a narrow gap that is really open. Real interfaces between families mix and dope each other, which is left out. Against the centre of the top levels in cells of 256 atoms, in r²SCAN without spin–orbit coupling, an alloy's valence edge was mostly within 0.04 eV, but up to 0.12 too low in alloys of very unlike anions, whose highest, partly localised level lay up to 0.18 above it. The small cell also mixes the valleys, so the conduction edge can lie 0.3 eV above the cell's lowest level, and is then uncertain by about 0.1.", "definition": "A barrier is the step in energy that a carrier meets in passing from the first layer into the second, as the mean of the superlattice's two interfaces. For electrons it is the second layer's conduction edge less the first's, and for holes the first layer's valence edge less the second's.", "barriers_eV": {"HSE06": {"electrons": -0.28, "holes": -1.544}, "HSE06 with spin–orbit coupling": {"electrons": -0.28, "holes": -1.601}}, "alignment_as_calculated": "of type I, with both carriers in the second layer, though its smaller barrier is near enough to zero for the method's error to change the type", "first_layer": {"material": "Cd0.1875Mg0.8125S0.5Te0.5", "cell": "one special quasirandom structure of 32 atoms", "unstrained_a_by_Vegards_law_A": 6.077, "mean_strain_in_plane_percent": -0.86, "strain_along_growth_axis_percent": 0.55, "mean_tensile_stress_in_plane_GPa": -0.4, "mean_bond_lengths_A": {"Cd–S": 2.572, "Cd–Te": 2.803, "Mg–S": 2.474, "Mg–Te": 2.762}, "band_gap_eV": {"HSE06": 2.694, "HSE06 with spin–orbit coupling": 2.552}, "HSE06_valleys_above_conduction_edge_eV": {"Γ": [0.0], "X": [0.73, 0.72, 0.63], "Δ": [0.89, 0.88, 0.78], "L": [1.37, 1.35, 1.22, 1.2]}, "splitting_of_top_two_valence_bands_from_its_parents_under_this_strain_eV": 0.061, "small_cells_own_highest_level_above_the_valence_edge_eV": 0.111, "structure_before_relaxing": {"cell_A": [[8.521, 0.0, 0.0], [0.0, 12.05, 0.0], [0.0, 0.0, 8.639]], "symbols": ["Cd", "S", "Mg", "Te", "Mg", "S", "Mg", "Te", "Cd", "S", "Cd", "Te", "Mg", "Te", "Mg", "S", "Mg", "S", "Mg", "Te", "Mg", "Te", "Mg", "S", "Mg", "Te", "Mg", "S", "Mg", "Te", "Mg", "S"], "positions_A": [[0.0, 0.0, 1.08], [0.0, 1.506, 3.239], [2.13, 3.012, 3.239], [2.13, 4.519, 1.08], [0.0, 0.0, 5.399], [0.0, 1.506, 7.559], [2.13, 3.012, 7.559], [2.13, 4.519, 5.399], [0.0, 6.025, 1.08], [0.0, 7.531, 3.239], [2.13, 9.038, 3.239], [2.13, 10.544, 1.08], [0.0, 6.025, 5.399], [0.0, 7.531, 7.559], [2.13, 9.038, 7.559], [2.13, 10.544, 5.399], [4.26, 0.0, 1.08], [4.26, 1.506, 3.239], [6.39, 3.012, 3.239], [6.39, 4.519, 1.08], [4.26, 0.0, 5.399], [4.26, 1.506, 7.559], [6.39, 3.012, 7.559], [6.39, 4.519, 5.399], [4.26, 6.025, 1.08], [4.26, 7.531, 3.239], [6.39, 9.038, 3.239], [6.39, 10.544, 1.08], [4.26, 6.025, 5.399], [4.26, 7.531, 7.559], [6.39, 9.038, 7.559], [6.39, 10.544, 5.399]]}, "structure_after_relaxing": {"cell_A": [[8.521, 0.0, 0.0], [0.0, 12.05, 0.0], [0.0, 0.0, 8.642]], "symbols": ["Cd", "S", "Mg", "Te", "Mg", "S", "Mg", "Te", "Cd", "S", "Cd", "Te", "Mg", "Te", "Mg", "S", "Mg", "S", "Mg", "Te", "Mg", "Te", "Mg", "S", "Mg", "Te", "Mg", "S", "Mg", "Te", "Mg", "S"], "positions_A": [[-0.148, 0.202, 1.095], [-0.053, 1.435, 3.369], [2.152, 2.586, 3.288], [2.091, 4.352, 1.158], [-0.031, 0.004, 5.387], [-0.077, 1.41, 7.442], [1.933, 2.798, 7.546], [2.065, 4.428, 5.345], [-0.022, 6.206, 1.218], [-0.14, 7.636, 3.342], [1.981, 9.031, 3.415], [2.133, 10.647, 1.116], [-0.202, 6.029, 5.199], [-0.067, 7.659, 7.46], [2.126, 9.294, 7.33], [2.071, 10.727, 5.357], [4.484, 0.05, 1.268], [4.347, 1.399, 3.312], [6.413, 2.809, 3.452], [6.412, 4.331, 1.124], [4.268, -0.174, 5.193], [4.318, 1.382, 7.488], [6.569, 2.985, 7.344], [6.459, 4.402, 5.341], [4.258, 6.021, 1.092], [4.367, 7.594, 3.332], [6.564, 9.29, 3.266], [6.407, 10.606, 1.148], [4.454, 5.807, 5.436], [4.304, 7.635, 7.511], [6.371, 9.466, 7.55], [6.437, 10.656, 5.341]]}}, "second_layer": {"material": "GaP0.125Sb0.875", "cell": "one special quasirandom structure of 32 atoms", "unstrained_a_by_Vegards_law_A": 6.025, "mean_strain_in_plane_percent": 0.0, "strain_along_growth_axis_percent": 0.02, "mean_tensile_stress_in_plane_GPa": 0.0, "mean_bond_lengths_A": {"Ga–P": 2.432, "Ga–Sb": 2.637}, "band_gap_eV": {"HSE06": 0.869, "HSE06 with spin–orbit coupling": 0.671}, "HSE06_valleys_above_conduction_edge_eV": {"Γ": [0.0], "L": [0.17, 0.2, 0.19, 0.17], "Δ": [0.52, 0.51, 0.47], "X": [0.56, 0.59, 0.53]}, "splitting_of_top_two_valence_bands_from_its_parents_under_this_strain_eV": 0.0, "small_cells_own_highest_level_above_the_valence_edge_eV": 0.019, "structure_before_relaxing": {"cell_A": [[8.521, 0.0, 0.0], [0.0, 12.05, 0.0], [0.0, 0.0, 8.521]], "symbols": ["Ga", "P", "Ga", "Sb", "Ga", "Sb", "Ga", "P", "Ga", "Sb", "Ga", "Sb", "Ga", "Sb", "Ga", "Sb", "Ga", "Sb", "Ga", "Sb", "Ga", "Sb", "Ga", "Sb", "Ga", "Sb", "Ga", "Sb", "Ga", "Sb", "Ga", "Sb"], "positions_A": [[0.0, 0.0, 1.065], [0.0, 1.506, 3.195], [2.13, 3.012, 3.195], [2.13, 4.519, 1.065], [0.0, 0.0, 5.325], [0.0, 1.506, 7.456], [2.13, 3.012, 7.456], [2.13, 4.519, 5.325], [0.0, 6.025, 1.065], [0.0, 7.531, 3.195], [2.13, 9.038, 3.195], [2.13, 10.544, 1.065], [0.0, 6.025, 5.325], [0.0, 7.531, 7.456], [2.13, 9.038, 7.456], [2.13, 10.544, 5.325], [4.26, 0.0, 1.065], [4.26, 1.506, 3.195], [6.39, 3.012, 3.195], [6.39, 4.519, 1.065], [4.26, 0.0, 5.325], [4.26, 1.506, 7.456], [6.39, 3.012, 7.456], [6.39, 4.519, 5.325], [4.26, 6.025, 1.065], [4.26, 7.531, 3.195], [6.39, 9.038, 3.195], [6.39, 10.544, 1.065], [4.26, 6.025, 5.325], [4.26, 7.531, 7.456], [6.39, 9.038, 7.456], [6.39, 10.544, 5.325]]}, "structure_after_relaxing": {"cell_A": [[8.521, 0.0, 0.0], [0.0, 12.05, 0.0], [0.0, 0.0, 8.523]], "symbols": ["Ga", "P", "Ga", "Sb", "Ga", "Sb", "Ga", "P", "Ga", "Sb", "Ga", "Sb", "Ga", "Sb", "Ga", "Sb", "Ga", "Sb", "Ga", "Sb", "Ga", "Sb", "Ga", "Sb", "Ga", "Sb", "Ga", "Sb", "Ga", "Sb", "Ga", "Sb"], "positions_A": [[0.027, 0.161, 1.225], [0.03, 1.554, 3.23], [2.0, 3.013, 3.326], [2.104, 4.474, 1.076], [0.004, 0.127, 5.181], [0.022, 1.536, 7.438], [2.112, 3.129, 7.302], [2.095, 4.472, 5.295], [0.005, 6.024, 1.066], [0.024, 7.492, 3.223], [2.13, 9.037, 3.193], [2.106, 10.589, 1.091], [0.145, 5.898, 5.324], [0.026, 7.491, 7.429], [2.105, 9.074, 7.458], [2.104, 10.583, 5.3], [4.242, 0.042, 1.074], [4.248, 1.55, 3.225], [6.544, 2.897, 3.212], [6.417, 4.476, 1.095], [4.262, -0.001, 5.324], [4.229, 1.548, 7.432], [6.394, 3.012, 7.452], [6.409, 4.488, 5.304], [4.254, 5.983, 1.084], [4.232, 7.486, 3.22], [6.387, 9.001, 3.221], [6.418, 10.584, 1.093], [4.101, 5.865, 5.3], [4.234, 7.492, 7.43], [6.416, 9.038, 7.434], [6.421, 10.583, 5.302]]}}, "superlattice_before_relaxing": {"cell_A": [[8.521, 0.0, 0.0], [0.0, 12.05, 0.0], [0.0, 0.0, 34.328]], "symbols": ["Cd", "S", "Mg", "Te", "Mg", "S", "Mg", "Te", "Cd", "S", "Cd", "Te", "Mg", "Te", "Mg", "S", "Mg", "S", "Mg", "Te", "Mg", "Te", "Mg", "S", "Mg", "Te", "Mg", "S", "Mg", "Te", "Mg", "S", "Cd", "S", "Mg", "Te", "Mg", "S", "Mg", "Te", "Cd", "S", "Cd", "Te", "Mg", "Te", "Mg", "S", "Mg", "S", "Mg", "Te", "Mg", "Te", "Mg", "S", "Mg", "Te", "Mg", "S", "Mg", "Te", "Mg", "S", "Ga", "P", "Ga", "Sb", "Ga", "Sb", "Ga", "P", "Ga", "Sb", "Ga", "Sb", "Ga", "Sb", "Ga", "Sb", "Ga", "Sb", "Ga", "Sb", "Ga", "Sb", "Ga", "Sb", "Ga", "Sb", "Ga", "Sb", "Ga", "Sb", "Ga", "Sb", "Ga", "P", "Ga", "Sb", "Ga", "Sb", "Ga", "P", "Ga", "Sb", "Ga", "Sb", "Ga", "Sb", "Ga", "Sb", "Ga", "Sb", "Ga", "Sb", "Ga", "Sb", "Ga", "Sb", "Ga", "Sb", "Ga", "Sb", "Ga", "Sb", "Ga", "Sb"], "positions_A": [[8.373, 0.202, 1.095], [8.468, 1.435, 3.369], [2.152, 2.586, 3.288], [2.091, 4.352, 1.158], [8.489, 0.004, 5.387], [8.443, 1.41, 7.442], [1.933, 2.798, 7.546], [2.065, 4.428, 5.345], [8.499, 6.206, 1.218], [8.38, 7.636, 3.342], [1.981, 9.031, 3.415], [2.133, 10.647, 1.116], [8.319, 6.029, 5.199], [8.454, 7.659, 7.46], [2.126, 9.294, 7.33], [2.071, 10.727, 5.357], [4.484, 0.05, 1.268], [4.347, 1.399, 3.312], [6.413, 2.809, 3.452], [6.412, 4.331, 1.124], [4.268, 11.876, 5.193], [4.318, 1.382, 7.488], [6.569, 2.985, 7.344], [6.459, 4.402, 5.341], [4.258, 6.021, 1.092], [4.367, 7.594, 3.332], [6.564, 9.29, 3.266], [6.407, 10.606, 1.148], [4.454, 5.807, 5.436], [4.304, 7.635, 7.511], [6.371, 9.466, 7.55], [6.437, 10.656, 5.341], [8.373, 0.202, 9.737], [8.468, 1.435, 12.011], [2.152, 2.586, 11.929], [2.091, 4.352, 9.799], [8.489, 0.004, 14.029], [8.443, 1.41, 16.084], [1.933, 2.798, 16.187], [2.065, 4.428, 13.986], [8.499, 6.206, 9.86], [8.38, 7.636, 11.983], [1.981, 9.031, 12.056], [2.133, 10.647, 9.758], [8.319, 6.029, 13.841], [8.454, 7.659, 16.101], [2.126, 9.294, 15.972], [2.071, 10.727, 13.999], [4.484, 0.05, 9.909], [4.347, 1.399, 11.953], [6.413, 2.809, 12.094], [6.412, 4.331, 9.766], [4.268, 11.876, 13.835], [4.318, 1.382, 16.129], [6.569, 2.985, 15.986], [6.459, 4.402, 13.983], [4.258, 6.021, 9.733], [4.367, 7.594, 11.973], [6.564, 9.29, 11.908], [6.407, 10.606, 9.789], [4.454, 5.807, 14.077], [4.304, 7.635, 16.152], [6.371, 9.466, 16.192], [6.437, 10.656, 13.983], [0.027, 0.161, 18.508], [0.03, 1.554, 20.513], [2.0, 3.013, 20.609], [2.104, 4.474, 18.36], [0.004, 0.127, 22.464], [0.022, 1.536, 24.721], [2.112, 3.129, 24.585], [2.095, 4.472, 22.579], [0.005, 6.024, 18.349], [0.024, 7.492, 20.506], [2.13, 9.037, 20.476], [2.106, 10.589, 18.374], [0.145, 5.898, 22.608], [0.026, 7.491, 24.712], [2.105, 9.074, 24.741], [2.104, 10.583, 22.583], [4.242, 0.042, 18.357], [4.248, 1.55, 20.508], [6.544, 2.897, 20.495], [6.417, 4.476, 18.378], [4.262, 12.049, 22.607], [4.229, 1.548, 24.716], [6.394, 3.012, 24.735], [6.409, 4.488, 22.587], [4.254, 5.983, 18.367], [4.232, 7.486, 20.503], [6.387, 9.001, 20.504], [6.418, 10.584, 18.376], [4.101, 5.865, 22.583], [4.234, 7.492, 24.713], [6.416, 9.038, 24.717], [6.421, 10.583, 22.585], [0.027, 0.161, 27.03], [0.03, 1.554, 29.036], [2.0, 3.013, 29.131], [2.104, 4.474, 26.882], [0.004, 0.127, 30.986], [0.022, 1.536, 33.244], [2.112, 3.129, 33.108], [2.095, 4.472, 31.101], [0.005, 6.024, 26.872], [0.024, 7.492, 29.029], [2.13, 9.037, 28.999], [2.106, 10.589, 26.897], [0.145, 5.898, 31.13], [0.026, 7.491, 33.235], [2.105, 9.074, 33.263], [2.104, 10.583, 31.106], [4.242, 0.042, 26.879], [4.248, 1.55, 29.03], [6.544, 2.897, 29.018], [6.417, 4.476, 26.9], [4.262, 12.049, 31.13], [4.229, 1.548, 33.238], [6.394, 3.012, 33.258], [6.409, 4.488, 31.11], [4.254, 5.983, 26.889], [4.232, 7.486, 29.026], [6.387, 9.001, 29.026], [6.418, 10.584, 26.899], [4.101, 5.865, 31.106], [4.234, 7.492, 33.236], [6.416, 9.038, 33.24], [6.421, 10.583, 31.108]]}, "superlattice_after_relaxing": {"cell_A": [[8.521, 0.0, 0.0], [0.0, 12.05, 0.0], [0.0, 0.0, 34.328]], "symbols": ["Cd", "S", "Mg", "Te", "Mg", "S", "Mg", "Te", "Cd", "S", "Cd", "Te", "Mg", "Te", "Mg", "S", "Mg", "S", "Mg", "Te", "Mg", "Te", "Mg", "S", "Mg", "Te", "Mg", "S", "Mg", "Te", "Mg", "S", "Cd", "S", "Mg", "Te", "Mg", "S", "Mg", "Te", "Cd", "S", "Cd", "Te", "Mg", "Te", "Mg", "S", "Mg", "S", "Mg", "Te", "Mg", "Te", "Mg", "S", "Mg", "Te", "Mg", "S", "Mg", "Te", "Mg", "S", "Ga", "P", "Ga", "Sb", "Ga", "Sb", "Ga", "P", "Ga", "Sb", "Ga", "Sb", "Ga", "Sb", "Ga", "Sb", "Ga", "Sb", "Ga", "Sb", "Ga", "Sb", "Ga", "Sb", "Ga", "Sb", "Ga", "Sb", "Ga", "Sb", "Ga", "Sb", "Ga", "P", "Ga", "Sb", "Ga", "Sb", "Ga", "P", "Ga", "Sb", "Ga", "Sb", "Ga", "Sb", "Ga", "Sb", "Ga", "Sb", "Ga", "Sb", "Ga", "Sb", "Ga", "Sb", "Ga", "Sb", "Ga", "Sb", "Ga", "Sb", "Ga", "Sb"], "positions_A": [[8.372, 0.051, 1.046], [8.461, 1.242, 3.386], [2.136, 2.384, 3.202], [2.103, 4.28, 1.12], [8.507, -0.153, 5.416], [8.462, 1.255, 7.465], [1.953, 2.632, 7.489], [2.078, 4.245, 5.262], [8.505, 6.132, 1.27], [8.386, 7.494, 3.44], [1.997, 8.858, 3.482], [2.149, 10.481, 1.173], [8.32, 5.839, 5.238], [8.467, 7.485, 7.476], [2.138, 9.111, 7.348], [2.09, 10.577, 5.402], [4.492, -0.08, 1.228], [4.341, 1.203, 3.322], [6.401, 2.606, 3.478], [6.382, 4.282, 1.245], [4.294, 11.708, 5.231], [4.337, 1.229, 7.504], [6.591, 2.823, 7.372], [6.459, 4.22, 5.36], [4.241, 5.982, 1.135], [4.393, 7.46, 3.418], [6.584, 9.135, 3.268], [6.394, 10.397, 1.096], [4.459, 5.63, 5.476], [4.322, 7.467, 7.545], [6.395, 9.302, 7.545], [6.459, 10.5, 5.349], [8.39, 0.048, 9.77], [8.467, 1.276, 12.056], [2.141, 2.423, 11.915], [2.108, 4.17, 9.765], [8.515, -0.113, 14.121], [8.477, 1.286, 16.246], [1.927, 2.726, 16.257], [2.066, 4.249, 13.967], [8.518, 6.024, 9.864], [8.399, 7.478, 11.975], [1.997, 8.885, 12.061], [2.143, 10.485, 9.758], [8.325, 5.824, 13.781], [8.503, 7.444, 16.044], [2.118, 9.175, 15.98], [2.086, 10.59, 13.998], [4.486, -0.11, 9.92], [4.337, 1.235, 11.958], [6.399, 2.634, 12.081], [6.408, 4.177, 9.777], [4.286, 11.734, 13.862], [4.319, 1.349, 16.097], [6.627, 2.895, 16.02], [6.459, 4.228, 13.952], [4.254, 5.869, 9.769], [4.383, 7.435, 12.021], [6.586, 9.121, 11.844], [6.414, 10.456, 9.761], [4.45, 5.616, 14.104], [4.285, 7.453, 16.184], [6.413, 9.228, 15.972], [6.464, 10.531, 13.886], [0.001, 0.273, 18.572], [0.026, 1.752, 20.506], [1.987, 3.224, 20.661], [2.076, 4.524, 18.374], [-0.004, 0.279, 22.427], [0.01, 1.697, 24.684], [2.107, 3.285, 24.602], [2.093, 4.653, 22.622], [-0.002, 6.099, 18.376], [0.032, 7.657, 20.472], [2.121, 9.231, 20.414], [2.08, 10.743, 18.282], [0.14, 6.075, 22.596], [0.017, 7.672, 24.705], [2.099, 9.254, 24.729], [2.105, 10.742, 22.555], [4.263, 0.098, 18.478], [4.24, 1.758, 20.504], [6.544, 3.098, 20.474], [6.447, 4.525, 18.263], [4.261, 12.219, 22.581], [4.226, 1.704, 24.707], [6.385, 3.179, 24.717], [6.398, 4.673, 22.577], [4.265, 5.98, 18.439], [4.222, 7.648, 20.456], [6.394, 9.154, 20.488], [6.441, 10.714, 18.358], [4.091, 6.056, 22.566], [4.227, 7.675, 24.696], [6.408, 9.221, 24.735], [6.411, 10.735, 22.579], [0.011, 0.336, 26.995], [0.016, 1.734, 28.986], [1.99, 3.193, 29.127], [2.093, 4.647, 26.883], [-0.021, 0.295, 30.903], [-0.01, 1.67, 33.131], [2.126, 3.188, 33.004], [2.089, 4.656, 31.106], [-0.005, 6.199, 26.864], [0.014, 7.65, 29.041], [2.115, 9.205, 29.001], [2.091, 10.762, 26.895], [0.124, 6.084, 31.17], [0.007, 7.643, 33.308], [2.111, 9.163, 33.18], [2.092, 10.771, 31.099], [4.234, 0.21, 26.882], [4.238, 1.726, 29.029], [6.531, 3.082, 29.019], [6.409, 4.646, 26.888], [4.255, 12.238, 31.134], [4.212, 1.607, 33.319], [6.343, 3.092, 33.175], [6.385, 4.684, 31.119], [4.246, 6.151, 26.853], [4.215, 7.653, 28.988], [6.374, 9.154, 29.075], [6.408, 10.749, 26.936], [4.091, 6.071, 31.082], [4.223, 7.621, 33.243], [6.381, 9.165, 33.282], [6.404, 10.756, 31.161]]}, "run_times": ["r²SCAN+rVV10 relaxation of a strained layer in VASP, 2 runs (32 atoms): 3,949 to 4,672 s each on 16 vCPUs (AMD EPYC).", "r²SCAN and HSE06 levels of a strained layer in VASP, 2 runs (32 atoms): 1,975 to 2,549 s each on 16 vCPUs (AMD EPYC, Intel Xeon).", "r²SCAN levels of a strained layer, without and with spin–orbit coupling, in VASP, 2 runs (32 atoms): 765 to 873 s each on 16 vCPUs (AMD EPYC).", "r²SCAN relaxation of the superlattice in VASP (128 atoms): 3,890 s on 60 vCPUs (AMD EPYC)."]}